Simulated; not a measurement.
{"film": "amorphous SiO₂ of low density", "guest": "Ba", "method": "Plane-wave PAW DFT in our DFT code, at Γ, in fixed periodic cells with one added atom of the guest. Many starts were proposed by a learned potential, and r²SCAN found every structure here, with a cutoff of 330 eV, coarse grids and a held total spin. Energies are single points at those structures, with a free spin and the program's search for lower electronic states, in r²SCAN, r²SCAN+rVV10 and PBEsol at 570 eV, and in HSE06 and DD-PBE0 at 510 eV. (The cutoffs are smooth, and the program's warnings quote their upper ends, 10% higher.) Another method may prefer another site, spin or path than r²SCAN's. DD-PBE0 is PBE0 with 1/ε∞ of exact exchange, here 0.51. A full shell with a wide gap was tested for a magnetic state only in r²SCAN. There is no spin–orbit coupling, and no thermal or zero-point term. A cell's highest filled and lowest empty Kohn–Sham levels are given where they lie at the guest, shifted for its images, which can put them outside the gap.", "cells": "The film is modelled by 5 periodic cells, with no surface, which were chosen from 12 for a low energy and a wide gap. Each was built from chosen groups, with no dangling bond, by Wooten, Winer and Weaire's bond switching on our own rough springs, at a chosen 1.8 g/cm³, so its chemistry is assumed, and a deposited film has more defects. The learned potential PET-MAD-S 1.6 then relaxed each, with or without a brief anneal, and kept whichever of 60 or more local disturbances lowered it, and r²SCAN+rVV10 relaxed it to zero stress. This record uses 2 of them.", "check_against_measurements": "We found no measured energy of solution or charge level to check these against. Ten ions' bonds in silica, two silicate glasses and As₂Se₃ were a mean of 3.7% from those in X-ray absorption, and mostly too long, which missed our mark of 3%. The measured ions have compensating charges nearby, which these lack, and six are in a glass of another composition.", "known_errors": "Cells scatter by a median 0.14 eV, and in 10 trials another seed's first search moved the stablest energy by a mean of 0.15 eV (each about 6% of a typical one), and at worst by 0.65 eV. In cells four times as large, 9 energies at charge +1 moved by a mean of 0.02 eV (about 1%), 16 at +2 by 0.10 eV (2%), and 10 at higher charges by 0.25 eV (5%), and at worst by 0.53 eV. About a tenth of charged sites have a potential that is centred away from the guest, and can be further off. VASP's r²SCAN, at the same structures, differed from 21 energies of solution by a mean of 0.04 eV (1.5%). A search twice as hard found a site over 0.1 eV lower for 16 of 81 charges, and ended that much higher for 3. Real films have rarer and deeper sites, and other defects, than a few small cells do, and their density may differ.", "film_alone": {"atoms_in_a_cell": {"Si": 36, "O": 72}, "density_g_per_cm3": 1.97, "r²SCAN_permittivity_at_Γ_as_a_median_of_three_cells": {"static": 3.31, "optical": 1.98}, "gap_at_Γ_eV": {"r²SCAN": 6.48, "r²SCAN+rVV10": 6.36, "PBEsol": 5.73, "HSE06": 7.53, "DD-PBE0": 10.99}}, "definitions": "An energy of solution is that of moving one atom from its own crystal (bcc Ba, relaxed in each semilocal method on a dense mesh), or from the vacuum, to the lowest site found in a cell. Any electrons go to or from the middle of that method's gap. A real contact sets another Fermi level, and each eV higher adds the charge × 1 eV, so a negative energy needn't mean that the metal dissolves. A charge is the whole cell's, and needn't be the guest's oxidation state. Its images are corrected by Kumagai and Oba's scheme. Charges from 0 to +2 were tried. A learned potential relaxed over 100 starts in a cell, in its voids and its bonds, and at each charge r²SCAN relaxed the lowest few and some others. The guest replaces no atom, so a slow reaction with the film could end lower. A charge has values only if r²SCAN leaves no loose electron, hole or spin in the film in at least half of the cells, though the film's own bonds may take up or give a pair of electrons. A level under 0 or over the gap lies in a band. Two of the film's atoms count as bonded up to 0.33 Å over their covalent radii's sum, unless both are Si, Ge, B or P and they share two or more N, O or C neighbours. A bond is listed as broken or made only if their distance also changes by over 0.5 Å, and a metal's contacts with metals, Si or Ge aren't listed.", "stablest_charge_at_mid-gap": {"r²SCAN": "+2", "r²SCAN+rVV10": "+2", "PBEsol": "+2", "HSE06": "+2", "DD-PBE0": "+2"}, "its_mean_energy_of_solution_eV": {"from_its_crystal": {"r²SCAN": -2.3, "r²SCAN+rVV10": -2.55, "PBEsol": -1.98}, "from_the_free_atom": {"r²SCAN": -4.32, "r²SCAN+rVV10": -4.75, "PBEsol": -4.1, "HSE06": -4.48, "DD-PBE0": -5.54}}, "references'_moments_μB": {"an_atom_of_its_crystal": {"r²SCAN": 0.0, "r²SCAN+rVV10": 0.1, "PBEsol": 0.0}}, "mean_charge_levels_over_the_valence_edge_eV": {"r²SCAN": {"+2/0": 4.02}, "r²SCAN+rVV10": {"+2/0": 4.0}, "PBEsol": {"+2/0": 3.54}, "HSE06": {"+2/0": 4.92}, "DD-PBE0": {"+2/0": 7.27}}, "methods_agree_on": {"the_stablest_charge": true, "the_sign_from_its_crystal": true, "the_sign_from_the_free_atom": true}, "by_charge": {"0": {"mean_from_its_crystal_eV": {"r²SCAN": -0.73, "r²SCAN+rVV10": -0.92, "PBEsol": -0.64}, "mean_from_the_free_atom_eV": {"r²SCAN": -2.74, "r²SCAN+rVV10": -3.12, "PBEsol": -2.75, "HSE06": -2.17, "DD-PBE0": -1.98}, "r²SCAN_lowest_sites": {"cell 1": {"from_its_crystal_eV": -0.85, "film's_bonds_changed": {"broken": {"Si–O": 1}}, "neighbours_Å": "O 2.33, O 2.62, O 2.73, O 2.85, O 3.31", "guest's_Bader_charge_e": 1.68, "cell's_moment_μB": 0, "highest_filled_level": {"over_the_film's_valence_edge_eV": 3.44, "share_on_the_guest": 0.01}, "atoms_within_3.6_Å_of_the_guest_xyz": "O 1.25 1.09 1.63; O -0.07 2.55 -0.60; O -2.05 1.66 0.71; O -0.49 -1.62 2.30; O -2.73 -1.58 1.00; Si -2.09 -1.34 2.47; Si 1.41 3.18 -0.78; O 2.35 2.17 -1.65"}, "cell 2": {"from_its_crystal_eV": -0.61, "film's_bonds_changed": {"broken": {"Si–O": 1}}, "neighbours_Å": "O 2.36, O 2.61, O 2.77, O 2.78, O 2.82, O 2.92, O 3.14, O 3.26, O 3.30, O 3.39", "guest's_Bader_charge_e": 1.65, "cell's_moment_μB": 0, "highest_filled_level": {"over_the_film's_valence_edge_eV": 3.26, "share_on_the_guest": 0.0}, "atoms_within_3.6_Å_of_the_guest_xyz": "O -1.93 -0.95 0.97; O 1.71 0.74 1.83; O -0.30 2.44 1.29; O -0.49 1.70 -2.15; O -1.70 -1.41 -1.74; O 0.30 -2.76 -0.91; O -0.41 0.60 3.06; O 1.40 -1.95 2.20; O 1.50 0.22 -2.93; Si 0.65 1.90 2.71; O -2.27 2.49 -0.38; Si 2.37 -0.63 2.38; Si -1.24 -2.93 -1.38; O 3.31 -0.07 -1.14; Si -2.07 2.16 -1.95"}}}, "+1": {"mean_from_its_crystal_eV": {"r²SCAN": -1.26, "r²SCAN+rVV10": -1.53, "PBEsol": -0.94}, "mean_from_the_free_atom_eV": {"r²SCAN": -3.28, "r²SCAN+rVV10": -3.73, "PBEsol": -3.06, "HSE06": -3.0, "DD-PBE0": -3.47}, "r²SCAN_lowest_sites": {"cell 1": {"from_its_crystal_eV": -1.31, "charge_correction_in_that_eV": 0.53, "film's_bonds_changed": "none", "neighbours_Å": "O 2.77, O 2.85, O 2.86, O 2.94, O 3.12, O 3.32", "guest's_Bader_charge_e": 1.14, "cell's_moment_μB": 1.0, "guest's_Hirshfeld_moment_μB": 0.62, "highest_filled_level": {"over_the_film's_valence_edge_eV": 4.61, "share_on_the_guest": 0.5}, "atoms_within_3.6_Å_of_the_guest_xyz": "O -2.63 0.55 -0.68; O 1.52 -1.73 -1.68; O 1.47 -0.55 2.40; O -1.98 1.50 1.55; O 1.83 -2.43 0.73; O 0.21 1.59 2.90; O 0.29 -0.46 -3.49; Si -3.32 1.18 0.68"}, "cell 2": {"from_its_crystal_eV": -1.22, "charge_correction_in_that_eV": 0.54, "film's_bonds_changed": "none", "neighbours_Å": "O 2.83, O 2.91, O 2.95, O 3.01, O 3.24, O 3.26", "guest's_Bader_charge_e": 1.19, "cell's_moment_μB": 1.0, "guest's_Hirshfeld_moment_μB": 0.6, "highest_filled_level": {"over_the_film's_valence_edge_eV": 4.61, "share_on_the_guest": 0.46}, "atoms_within_3.6_Å_of_the_guest_xyz": "O -0.88 -2.57 -0.76; O -1.42 2.53 0.18; O 2.59 1.23 0.70; O 0.99 2.80 -0.47; O 1.69 -2.75 -0.23; O -2.47 0.99 1.88; O -2.43 -1.12 -2.18"}}}, "+2": {"mean_from_its_crystal_eV": {"r²SCAN": -2.3, "r²SCAN+rVV10": -2.55, "PBEsol": -1.98}, "mean_from_the_free_atom_eV": {"r²SCAN": -4.32, "r²SCAN+rVV10": -4.75, "PBEsol": -4.1, "HSE06": -4.48, "DD-PBE0": -5.54}, "r²SCAN_lowest_sites": {"cell 1": {"from_its_crystal_eV": -2.37, "charge_correction_in_that_eV": 1.94, "film's_bonds_changed": "none", "neighbours_Å": "O 2.70, O 2.90, O 2.90, O 2.99, O 3.03, O 3.08, O 3.09", "guest's_Bader_charge_e": 1.77, "cell's_moment_μB": 0, "atoms_within_3.6_Å_of_the_guest_xyz": "O 1.99 0.51 1.76; O 1.92 -1.47 -1.60; O 2.24 1.78 -0.49; O -1.93 -0.23 2.27; O -0.74 -2.37 1.75; O 1.51 -2.60 0.65; O -0.49 2.69 1.44; Si -1.02 -1.37 3.01; Si 2.78 1.78 1.06; O 0.40 -0.71 3.42"}, "cell 2": {"from_its_crystal_eV": -2.23, "charge_correction_in_that_eV": 2.02, "film's_bonds_changed": "none", "neighbours_Å": "O 2.79, O 2.82, O 2.88, O 2.93, O 2.94, O 3.31", "guest's_Bader_charge_e": 1.79, "cell's_moment_μB": 0, "lowest_empty_level": {"over_the_film's_valence_edge_eV": 4.0, "share_on_the_guest": 0.37}, "atoms_within_3.6_Å_of_the_guest_xyz": "O -1.30 2.47 -0.14; O -0.56 -2.60 -0.93; O -2.24 0.89 1.56; O 1.12 2.61 -0.71; O 2.70 1.06 0.45; O -2.13 -1.13 -2.26; O 1.99 -2.90 -0.44"}}}}, "run_times": ["the guest's starting places, by geometry alone, 2 runs: 11 to 12 s each on 4 vCPUs (AMD EPYC 9755).", "relaxations with a learned potential, and not DFT, 12 runs (109 atoms): 6 to 38 s each on one shared H100.", "relaxations at each charge, in r²SCAN at the searches' cutoff, in our DFT code, 2 runs (109 atoms): 51 to 53 s each on one H100.", "single points in r²SCAN, then r²SCAN+rVV10, then PBEsol, with the search for lower states, in our DFT code, 8 runs (108 to 109 atoms): 68 to 268 s each on 8 vCPUs (AMD EPYC, AMD EPYC 9755, Intel Xeon).", "single points in HSE06, then DD-PBE0, with the search for lower states, in our DFT code, 2 runs (108 atoms): 13 to 14 s each on one H200.", "single points in HSE06, then DD-PBE0, with the search for lower states, in our DFT code, 6 runs (109 atoms): 16 to 31 s each on one H100.", "relaxations of the film with the guest taken out, in r²SCAN at the searches' cutoff, in our DFT code, 2 runs (108 atoms): 167 to 326 s each on 4 vCPUs (AMD EPYC 9755).", "the free atom in r²SCAN, in our DFT code (1 atoms): 441 s on 8 vCPUs (AMD EPYC).", "the free atom in r²SCAN+rVV10, in our DFT code (1 atoms): 303 s on 8 vCPUs (AMD EPYC).", "the free atom in PBEsol, in our DFT code (1 atoms): 15 s on 8 vCPUs (AMD EPYC).", "the free atom in HSE06, in our DFT code (1 atoms): 33 s on 8 vCPUs (AMD EPYC).", "the free atom in DD-PBE0, in our DFT code (1 atoms): 160 s on 8 vCPUs (AMD EPYC 9755).", "the guest's own crystal, relaxed in r²SCAN, in our DFT code (1 atoms): 53 s on 8 vCPUs (AMD EPYC).", "the guest's own crystal, relaxed in r²SCAN+rVV10, in our DFT code (1 atoms): 241 s on 8 vCPUs (AMD EPYC).", "the guest's own crystal, relaxed in PBEsol, in our DFT code (1 atoms): 17 s on 8 vCPUs (AMD EPYC)."]}